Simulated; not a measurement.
{"formula": "LaCu2Au4", "space_group": "I4/mmm", "property": "orbital make-up of the electronic states", "method": {"name": "r²SCAN, with Löwdin's projections of the states", "program": "our DFT code", "known_error": "In our tests on 61 crystals, our DFT code and VASP agreed within 0.05 eV on a centre and 1 point on a share nine times in ten, but another choice of orbitals often changes a share by 10 to 60% of itself, and typically moves a centre by 0.1 eV, or by 0.3 for an early metal's d and 0.7 for a metal's p."}, "notes": ["Our DFT code projects the states on free atoms' orbitals, made orthogonal by Löwdin's method, and our own script averages over energy, so counts and shares are approximate.", "A shell's centre is the mean energy of the middle 80% of its filled states, over all its element's atoms, and its marks are the means around their 10% and 90% points. Its count includes its share of the bonds, so a formally empty shell has one too.", "Energies are from the Fermi level, and states are counted down to −12 eV, or −17 for La 5d. A shell may have gaps between its marks, so its centre is a mean and needn't be a level. Weight in a distant band can pull a mark far out, and the centre too.", "Densities of states are of both spins, and are converged to about 5%, except beside narrow peaks and in dips. Those at the Fermi level are averaged over about 0.1 eV, so beside a steep edge they take in its tail.", "The d shell of La is wide enough to take in part of the neighbours' states, so its weight in the filled states and at the Fermi level can be too high.", "The f shell of La is empty in the free atom, so its count is mixed in from other states, and its weight in the filled states and at the Fermi level depends much on the projection.", "These states are calculated without spin–orbit coupling, which would split Au 5d."], "caution": "Some of these results are doubtful; see the notes after them.", "values": {"filled_shells": {"La 5d": {"electrons_per_atom": 2.3, "centre_eV": -3.49, "lower_mark_eV": -6.4, "upper_mark_eV": -0.3}, "La 4f": {"electrons_per_atom": 0.2, "centre_eV": -3.05, "lower_mark_eV": -5.9, "upper_mark_eV": -0.2}, "Cu 3d": {"electrons_per_atom": 9.8, "centre_eV": -2.31, "lower_mark_eV": -3.6, "upper_mark_eV": -1.6}, "Au 5d": {"electrons_per_atom": 9.7, "centre_eV": -4.76, "lower_mark_eV": -6.1, "upper_mark_eV": -2.8}}, "states_at_the_fermi_level_per_eV_per_atom": 0.57, "mean_states_per_eV_per_atom_in_ranges_from_the_fermi_level": {"−1.5 to 0 eV": 0.37, "−0.3 to 0 eV": 0.45, "0 to 0.3 eV": 0.5, "0 to 1.5 eV": 0.38}, "shares_at_the_fermi_level_percent": {"La 5d": 30, "Cu 3d": 11, "Au 5d": 8, "La 4f": 3, "the rest": 48}, "states_at_the_fermi_level_per_eV_per_atom_of_its_element": {"La 5d": 1.19, "La 4f": 0.14, "Cu 3d": 0.21, "Au 5d": 0.077}}, "structure": {"cell": {"a": 7.032, "c": 5.242}, "sites": [["La", "2a", 0, 0, 0], ["Cu", "4d", 0, 0.5, 0.25], ["Au", "8h", 0.301, 0.301, 0]], "relaxed_in": "r²SCAN", "starting_structure": "a calculated one from the Alexandria database"}, "ground_state": {"method": "r²SCAN", "program": "our DFT code", "energy_above_hull_meV_per_atom": 73, "magnetic_order": "none"}, "notes_on_the_results": {"notes": ["Within 1.5 eV of the Fermi level the density of states, per eV and atom and averaged over about 0.1 eV, is highest (0.79) at the lower end of that range. Within 1.5 eV of the Fermi level it is lowest (0.20) at −1.05 eV.", "The rest of the states lies in shells that aren't named, such as most elements' outer s, or in no orbital, as between the atoms. At the Fermi level it is so large that the named shells are a poor description. Most metals' empty p shells aren't projected on, so their neighbours' counts and shares take in part of that weight."]}, "run_times": {"this_property": ["Our DFT code, r²SCAN single point with density of states (7 atoms, 9×9×9 k-mesh, 16×16×16 k-mesh for the density of states): 21 s on 16 vCPUs (AMD EPYC)."]}}